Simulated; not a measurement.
{"series": "Guests put into the same voids of amorphous NbN, in which only the guest changes", "guest": "Pt", "host": "amorphous NbN", "what": "One extra Pt atom, put in turn into each cell's roomiest void and the roomiest that lies 4.5 Å or more from that, and the lowest way that was found out of the place in which it comes to rest. That can be the site of a host atom, which it has pushed away. These are single hops, often uphill or with neighbours moving too, and not a path across the film.", "method": "Plane-wave PAW DFT in our DFT code, in neutral cells at the host's own lattice, with a Gaussian smearing of 0.1 eV and no vibrational terms. r²SCAN relaxed the atoms to about 0.025 eV/Å, and ran climbing-image elastic bands to 0.06, at the one k-point (¼, ¼, ¼) and without the program's default test that a top has only one unstable direction. Its energies are single points with a search for lower electronic states, on a shifted 2×2×2 mesh, with a smooth cutoff centred on 570 eV, and are extrapolated to no smearing. PBEsol and RPBE have the same structures, scaled to the host's volume in that functional, with no relaxation or search of their own, so a very low barrier can come out negative. They start from r²SCAN's state, or for a foreign guest from V to Ni afresh, with a moment on it.", "search": "The learned potential PET-MAD-S 1.6 let the guest fall, up to six times, to any lower state that it found within 2 Å or behind a barrier under 0.3 eV. It then pulled it in up to 16 directions until it rested in a well 2 Å or more away, and relaxed up to six of those paths. r²SCAN ran up to four of the lowest. From r²SCAN's start, another learned potential then made bands to up to 32 points around the guest, and r²SCAN ran up to three of the lowest. Where r²SCAN met a lower start, both searches proposed again from there, for up to six rounds in all. r²SCAN's lowest band from the last start that moves the guest 1.8 Å or more is given, with any that ends in a well preferred. In 1 of the voids a like guest's result pointed to a much lower path or site, so its path, or its whole structure with this guest in its place, was tried too, with more rounds from any lower start. ", "definitions": "The solution energy is the cell's with the guest, less the host's and that of an atom of the guest's element. Where the host relaxed to a lower state once the guest was taken out, that state is the reference (host_settled_by_eV). The barrier is the path's top over its start, and the top over the element is the sum of those two. Any settling of the glass along the path counts in its top and end. An element's reference is its crystal, relaxed in each functional: face-centred cubic Pt. A rate is (kT/h) exp(−barrier/kT), with that prefactor assumed, for a guest that is already at the start. It ignores the hop back, and so is no rate of diffusion. Neighbours lie within 0.45 Å of the sum of the two covalent radii. Charges and volumes are Bader's, and are null where the program warned of unstable basins at or beside the guest, and for Be, whose charges proved erratic. Moments are Hirshfeld's, and in a host that is otherwise no magnet a small one on the cell alone may be an artefact. atoms_near lists those within 3.6 Å of the guest, by their x, y and z from it in Å. band is at the one k-point, and gives each image's distance of the guest from its start in Å, and its energy in eV. Of the other bands, an unfinished one was usually stopped as too high, so its top is no saddle, and one to no well ends under 0.05 eV below its top. band's_warnings are the program's own codes. estimated_change_at_a_relaxed_volume_eV comes from the pressures and the bulk modulus, and isn't included in any value.", "lab_check": "This missed its check. It rests on three loose measurements of Cu's activation energy, with a mark of 25% on average. The last probably includes the energy of solution, and our mean top over the element is 58% under it. We found no value that we could use for amorphous Ta–N, Ta–Si–N, Ti–Si–N, W–N or a carbide. In 32 scored cases in metallic glasses the same barrier was on average 53% off, and too low in all. So these single hops' barriers and rates shouldn't be taken for those of long-range diffusion. No solution energy was checked.", "known_errors": "Sites differ, so in nitrides and carbides a case's mean solution energy has a standard error of about 0.24 eV (34% of its typical size), and its mean barrier one of 0.23 eV (18%). In other hosts those are 0.16 eV (26%) and 0.18 eV (16%). A missed path leaves a barrier too high, and a missed site leaves a solution energy too high and usually its barrier too low. A settling of the glass that no run exposed counts as binding, and leaves a solution energy too low. The later rounds of the search lowered the first round's top by over 0.1 eV in 161 of 791 voids. In 5% of hops the motion across the top is chiefly the host's, so the barrier of the guest's own step may differ. In 15 cases, a search twice as hard from another seed moved 90 solution energies by a mean of 0.24 eV (31% of their mean size): 22 down and 14 up by over 0.1 eV, and at worst by 2.0. It moved 88 barriers by a mean of 0.29 eV (22% of their mean size): 22 down and 24 up by over 0.1 eV, and at worst by 2.5. It moved those 15 cases' mean barriers by a mean of 0.16 eV (12% of their mean size). Going from the one k-point to the mesh moved 1309 barriers of voids and vacancies by a mean of 0.05 eV (5% of their mean size), and a 3×3×3 mesh then moved 16 voids' barriers by a mean of 0.02 eV (1% of their mean size). VASP's r²SCAN, on the same structures, differed from 23 barriers by a mean of 0.005 eV (0.5% of their mean size). The test of a top's order left 13 voids' barriers unchanged, 12 of them in metallic glasses. Three more, in trial cells of nitrides, gave no comparison, as the repeat found a lower start. No larger cell was tried.", "the_host": {"cells": "3 periodic cells with no surface, chosen from four or five for a low energy and no strong Bragg peak, though so small a cell can be partly ordered or demixed. Learned potentials quenched them from the melt (NEP89, under 1 GPa, at about 100 K/ps; PET-MAD-S 1.6 at about 200 K/ps), with springs to keep hot anions from pairing. The learned PET-MAD-S 1.6 annealed each briefly and kept whichever of 500 or more local disturbances, swaps of unlike atoms among them, lowered it, and r²SCAN relaxed it to about zero stress. Such a glass can still settle further, and a deposited film can be more porous, less pure or crystalline.", "atoms_in_a_cell": {"N": 56, "Nb": 56}, "in_r²SCAN_without_spin": {"density_g_cm3": 7.47, "one_cell's_rough_bulk_modulus_GPa": 240, "states_at_the_Fermi_level_per_eV_and_atom": 0.36, "mean_Bader_charges_e": {"N": -1.64, "Nb": 1.64}}}, "over_the_voids": {"solution_energy_eV": {"count": 6, "mean": {"PBEsol": 0.34, "RPBE": 0.65}, "r²SCAN's_range": [-0.66], "r²SCAN's_standard_error": 0.35, "methods'_agreement_beyond_0.05_eV": {"on_each_member's_sign": {"agree": 4, "disagree": 2}, "on_each_pair's_order": {"agree": 13, "disagree": 1, "too_close_to_tell": 1}}}, "barrier_eV": {"count": 6, "mean": {"r²SCAN": 1.86, "PBEsol": 1.89, "RPBE": 1.68}, "r²SCAN's_range": [3.85], "r²SCAN's_standard_error": 0.43, "methods'_agreement_beyond_0.05_eV": {"on_each_member's_sign": {"agree": 6, "disagree": 0}, "on_each_pair's_order": {"agree": 13, "disagree": 2}}}, "top_over_the_element_eV": {"count": 6, "mean": {"r²SCAN": 2.34, "PBEsol": 2.23, "RPBE": 2.33}, "r²SCAN's_range": [1.36, 3.19], "r²SCAN's_standard_error": 0.24, "methods'_agreement_beyond_0.05_eV": {"on_each_member's_sign": {"agree": 6, "disagree": 0}, "on_each_pair's_order": {"agree": 13, "disagree": 1, "too_close_to_tell": 1}}}}, "voids": [{"cell": 1, "doubts": ["Some of these results are doubtful; see the notes after them."], "solution_energy_eV": {"PBEsol": 1.21, "RPBE": 1.66}, "end_over_start_eV": {"PBEsol": 0.99, "RPBE": 0.75}, "log10_of_the_hop's_rate_per_s": {"100 °C": {"r²SCAN": 1.8, "PBEsol": -3.8, "RPBE": 1.6, "spread": 5.6}, "400 °C": {"r²SCAN": 7.0, "PBEsol": 3.9, "RPBE": 6.9, "spread": 3.1}}, "in_r²SCAN": {"start's_distance_from_the_void_Å": 2.6, "at_the_start": {"neighbours": {"N": {"count": 1, "shortest_Å": 2.22, "mean_Å": 2.22}, "Nb": {"count": 7, "shortest_Å": 2.48, "mean_Å": 2.91}}, "charge_e": -0.91, "volume_Å³": 22.2, "moment_μB": 0.0}, "host_atoms_displaced_over_1_Å_at_the_start": {"N": 2, "Nb": 1}, "rise_in_the_cell's_pressure_on_insertion_GPa": 1.64, "estimated_change_at_a_relaxed_volume_eV": {"solution_energy": -0.05, "barrier": -0.13}, "at_the_top": {"neighbours": {"Nb": {"count": 6, "shortest_Å": 2.42, "mean_Å": 2.61}}, "charge_e": -1.31, "volume_Å³": 21.6, "moment_μB": 0.0, "atoms_near": "Nb -0.53 1.48 1.84; Nb 0.52 1.30 -2.03; Nb -2.45 -0.15 -0.73; N -0.48 -2.62 0.39; Nb 0.60 -2.27 -1.37; Nb 1.18 -1.87 1.60; Nb 2.38 1.27 0.60; N -0.28 -0.66 2.75; N -1.49 -1.52 -1.96; N 2.31 -1.82 -0.20; N 1.33 -0.63 -2.71; N 0.66 2.89 1.00; N 2.60 -0.32 2.21; N -3.00 -1.52 0.71; N 2.32 2.21 -1.32; Nb -1.68 -2.24 2.18"}, "moving_most_across_the_top": "Nb, 2.5 Å from the guest", "at_the_end": {"neighbours": {"Nb": {"count": 6, "shortest_Å": 2.49, "mean_Å": 2.6}}, "charge_e": -1.18, "volume_Å³": 20.5, "moment_μB": 0.0}, "jump_Å": 2.2, "neighbours_left_behind": 4, "other_atoms_that_moved_over_1_Å": ["Nb 1.9"], "band": [[0.0, 0.0], [0.5, 0.2], [1.1, 0.59], [1.6, 0.48], [1.9, 0.3], [2.0, 0.49], [2.1], [2.1, 0.74], [2.2, 0.77]], "band's_warnings": ["neb_end_point"], "proposed_paths_that_gave_no_band": 1, "moved_with_spin": false, "rise_in_the_cell's_pressure_from_start_to_top_GPa": 1.56}, "notes_on_the_results": {"doubts": ["The motion across the top is chiefly that of other atoms, so the barrier of the hopping atom's own step may differ."]}}, {"cell": 1, "solution_energy_eV": {"r²SCAN": 0.8, "PBEsol": 0.73, "RPBE": 0.86}, "barrier_eV": {"r²SCAN": 1.76, "PBEsol": 2.14, "RPBE": 1.64}, "top_over_the_element_eV": {"r²SCAN": 2.56, "PBEsol": 2.87, "RPBE": 2.5}, "end_over_start_eV": {"r²SCAN": 1.18, "PBEsol": 1.62, "RPBE": 1.02}, "log10_of_the_hop's_rate_per_s": {"100 °C": {"r²SCAN": -10.9, "PBEsol": -15.9, "RPBE": -9.3, "spread": 6.6}, "400 °C": {"r²SCAN": 0.0, "PBEsol": -2.8, "RPBE": 0.9, "spread": 3.7}}, "in_r²SCAN": {"start's_distance_from_the_void_Å": 0.7, "at_the_start": {"neighbours": {"N": {"count": 2, "shortest_Å": 2.26, "mean_Å": 2.29}, "Nb": {"count": 8, "shortest_Å": 2.59, "mean_Å": 2.83}}, "charge_e": -1.06, "volume_Å³": 20.3, "moment_μB": 0.0}, "host_atoms_displaced_over_1_Å_at_the_start": {"N": 1}, "rise_in_the_cell's_pressure_on_insertion_GPa": 2.57, "estimated_change_at_a_relaxed_volume_eV": {"solution_energy": -0.12, "barrier": -0.24}, "at_the_top": {"neighbours": {"Nb": {"count": 8, "shortest_Å": 2.46, "mean_Å": 2.87}}, "charge_e": -1.28, "volume_Å³": 22.2, "moment_μB": 0.0}, "moving_most_across_the_top": "the guest", "at_the_end": {"neighbours": {"N": {"count": 1, "shortest_Å": 2.29, "mean_Å": 2.29}, "Nb": {"count": 7, "shortest_Å": 2.53, "mean_Å": 2.72}}, "charge_e": -1.43, "volume_Å³": 22.5, "moment_μB": 0.0}, "jump_Å": 2.79, "neighbours_left_behind": 7, "other_atoms_that_moved_over_1_Å": ["Nb 1.6", "N 1.3"], "band": [[0.0, 0.0], [0.0, 0.74], [0.1, 0.5], [0.5], [1.6, 1.71], [2.1, 1.75], [2.8, 1.18]], "other_bands'_tops_eV": ["1.76", "4.21 (unfinished)", "5.56 (unfinished)"], "moved_with_spin": false, "rise_in_the_cell's_pressure_from_start_to_top_GPa": 1.94}}, {"cell": 2, "solution_energy_eV": {"r²SCAN": 1.27, "PBEsol": 1.24, "RPBE": 1.47}, "barrier_eV": {"r²SCAN": 1.18, "PBEsol": 1.02, "RPBE": 0.92}, "top_over_the_element_eV": {"r²SCAN": 2.44, "PBEsol": 2.26, "RPBE": 2.4}, "end_over_start_eV": {"r²SCAN": 0.88, "PBEsol": 0.83, "RPBE": 0.66}, "log10_of_the_hop's_rate_per_s": {"100 °C": {"r²SCAN": -3.0, "PBEsol": -0.9, "RPBE": 0.4, "spread": 3.4}, "400 °C": {"r²SCAN": 4.3, "PBEsol": 5.5, "RPBE": 6.2, "spread": 1.9}}, "in_r²SCAN": {"start's_distance_from_the_void_Å": 1.3, "at_the_start": {"neighbours": {"N": {"count": 3, "shortest_Å": 2.04, "mean_Å": 2.17}, "Nb": {"count": 6, "shortest_Å": 2.62, "mean_Å": 2.93}}, "charge_e": -0.02, "volume_Å³": 18.8, "moment_μB": 0.0, "atoms_near": "N -1.30 -1.44 -0.64; N 1.82 0.69 0.91; N -1.78 1.47 0.26; Nb 1.04 -0.69 2.31; Nb 0.34 -1.92 -1.87; Nb 2.67 -0.77 -0.34; N -0.43 0.58 2.83; N 1.85 -0.42 -2.22; Nb -2.87 -0.29 0.59; N 2.00 -2.10 1.19; Nb -1.45 -2.62 1.15; N -1.11 1.05 -2.83; Nb -0.74 3.24 0.18; N 1.09 3.23 -0.42"}, "host_atoms_displaced_over_1_Å_at_the_start": {"Nb": 1}, "rise_in_the_cell's_pressure_on_insertion_GPa": 2.21, "estimated_change_at_a_relaxed_volume_eV": {"solution_energy": -0.08, "barrier": -0.04}, "at_the_top": {"neighbours": {"N": {"count": 2, "shortest_Å": 2.11, "mean_Å": 2.14}, "Nb": {"count": 8, "shortest_Å": 2.56, "mean_Å": 2.95}}, "charge_e": -0.48, "volume_Å³": 20.3, "moment_μB": 0.0}, "moving_most_across_the_top": "Nb, 2.6 Å from the guest", "at_the_end": {"neighbours": {"N": {"count": 2, "shortest_Å": 2.09, "mean_Å": 2.1}, "Nb": {"count": 8, "shortest_Å": 2.7, "mean_Å": 2.96}}, "charge_e": -0.52, "volume_Å³": 20.9, "moment_μB": 0.0}, "jump_Å": 3.05, "neighbours_left_behind": 7, "other_atoms_that_moved_over_1_Å": ["Nb 3.0"], "band": [[0.0, 0.0], [0.3, 0.46], [0.3, 0.43], [0.9, 0.53], [1.3, 0.15], [1.6, 0.15], [1.7, 0.06], [2.0, 0.21], [2.5, 0.83], [2.9], [3.0, 1.08]], "other_bands'_tops_eV": ["1.41", "1.45", "1.45", "2.67 (unfinished)"], "moved_with_spin": false, "rise_in_the_cell's_pressure_from_start_to_top_GPa": 0.47}}, {"cell": 2, "doubts": ["Some of these results are doubtful; see the notes after them."], "solution_energy_eV": {"r²SCAN": -0.66, "PBEsol": -0.8, "RPBE": -0.42}, "barrier_eV": {"r²SCAN": 3.85, "PBEsol": 3.73, "RPBE": 3.68}, "top_over_the_element_eV": {"r²SCAN": 3.19, "PBEsol": 2.93, "RPBE": 3.26}, "end_over_start_eV": {"r²SCAN": 2.26, "PBEsol": 2.43, "RPBE": 2.17}, "log10_of_the_hop's_rate_per_s": {"100 °C": {"r²SCAN": -39.1, "PBEsol": -37.5, "RPBE": -36.8, "spread": 2.3}, "400 °C": {"r²SCAN": -15.7, "PBEsol": -14.8, "RPBE": -14.4, "spread": 1.3}}, "host_settled_by_eV": {"r²SCAN": 0.89}, "in_r²SCAN": {"start's_distance_from_the_void_Å": 0.7, "at_the_start": {"neighbours": {"N": {"count": 2, "shortest_Å": 2.03, "mean_Å": 2.04}, "Nb": {"count": 8, "shortest_Å": 2.7, "mean_Å": 2.9}}, "charge_e": -0.71, "volume_Å³": 21.6, "moment_μB": 0.0}, "host_atoms_displaced_over_1_Å_at_the_start": {"N": 3, "Nb": 1}, "rise_in_the_cell's_pressure_on_insertion_GPa": 1.12, "estimated_change_at_a_relaxed_volume_eV": {"solution_energy": -0.02, "barrier": 0.01}, "at_the_top": {"neighbours": {"N": {"count": 2, "shortest_Å": 2.16, "mean_Å": 2.25}, "Nb": {"count": 7, "shortest_Å": 2.44, "mean_Å": 2.81}}, "charge_e": -0.62, "volume_Å³": 19.3, "moment_μB": 0.0}, "moving_most_across_the_top": "the guest", "at_the_end": {"neighbours": {"N": {"count": 1, "shortest_Å": 2.08, "mean_Å": 2.08}, "Nb": {"count": 7, "shortest_Å": 2.53, "mean_Å": 2.7}}, "charge_e": -1.12, "volume_Å³": 20.4, "moment_μB": 0.0}, "jump_Å": 3.97, "neighbours_left_behind": 8, "other_atoms_that_moved_over_1_Å": ["N 1.2"], "band": [[0.0, 0.0], [0.7, 0.26], [1.4, 0.38], [1.5, 0.55], [2.1, 1.48], [2.2, 1.67], [2.3, 2.35], [3.1, 3.82], [3.6, 2.98], [3.9, 2.21], [4.0, 2.18]], "other_bands'_tops_eV": ["4.22", "4.16 (unfinished)", "4.27 (unfinished)", "4.50 (unfinished)", "4.51 (unfinished)", "5.34 (unfinished)"], "proposed_paths_that_gave_no_band": 1, "moved_with_spin": false, "rise_in_the_cell's_pressure_from_start_to_top_GPa": -0.2}, "notes_on_the_results": {"doubts": ["The host settled by 0.9 eV around this guest, so its cell is no longer quite the one that other guests met."]}}, {"cell": 3, "solution_energy_eV": {"r²SCAN": 0.08, "PBEsol": -0.24, "RPBE": 0.14}, "barrier_eV": {"r²SCAN": 2.04, "PBEsol": 1.91, "RPBE": 1.7}, "top_over_the_element_eV": {"r²SCAN": 2.13, "PBEsol": 1.68, "RPBE": 1.85}, "end_over_start_eV": {"r²SCAN": 1.93, "PBEsol": 1.8, "RPBE": 1.57}, "log10_of_the_hop's_rate_per_s": {"100 °C": {"r²SCAN": -14.7, "PBEsol": -12.9, "RPBE": -10.1, "spread": 4.6}, "400 °C": {"r²SCAN": -2.1, "PBEsol": -1.2, "RPBE": 0.4, "spread": 2.5}}, "in_r²SCAN": {"start's_distance_from_the_void_Å": 1.5, "at_the_start": {"neighbours": {"N": {"count": 2, "shortest_Å": 2.11, "mean_Å": 2.27}, "Nb": {"count": 8, "shortest_Å": 2.63, "mean_Å": 2.93}}, "charge_e": -0.82, "volume_Å³": 21.0, "moment_μB": 0.0}, "host_atoms_displaced_over_1_Å_at_the_start": {"N": 1, "Nb": 2}, "rise_in_the_cell's_pressure_on_insertion_GPa": 1.45, "estimated_change_at_a_relaxed_volume_eV": {"solution_energy": -0.04, "barrier": -0.13}, "at_the_top": {"neighbours": {"N": {"count": 2, "shortest_Å": 2.02, "mean_Å": 2.1}, "Nb": {"count": 8, "shortest_Å": 2.59, "mean_Å": 2.94}}, "charge_e": -0.43, "volume_Å³": 19.3, "moment_μB": 0.0, "atoms_near": "N 0.55 1.45 -1.29; N -1.49 -0.52 1.50; Nb 0.21 1.32 2.22; Nb -0.95 0.45 -2.39; N 0.52 -1.28 -2.36; Nb 0.22 -1.77 2.11; N 1.72 -0.25 2.20; N 1.80 -2.24 0.31; Nb 2.42 -1.02 -1.27; Nb -2.21 -1.99 0.14; Nb 0.28 -2.98 -0.95; N 1.01 2.88 0.98; Nb -0.40 3.15 -0.51; N -2.28 -1.26 -1.89; Nb 2.73 1.51 1.03; N -0.69 -3.31 0.95"}, "moving_most_across_the_top": "the guest", "at_the_end": {"neighbours": {"N": {"count": 2, "shortest_Å": 2.06, "mean_Å": 2.27}, "Nb": {"count": 8, "shortest_Å": 2.6, "mean_Å": 2.89}}, "charge_e": -0.55, "volume_Å³": 18.7, "moment_μB": 0.0}, "jump_Å": 2.77, "neighbours_left_behind": 6, "other_atoms_that_moved_over_1_Å": [], "band": [[0.0, 0.0], [0.1, 0.25], [0.3, 0.24], [0.7, 0.38], [1.4, 0.99], [1.4, 1.2], [1.6, 1.38], [2.0, 1.78], [2.5, 2.02], [2.8, 1.89]], "other_bands'_tops_eV": ["2.54 (unfinished)", "3.16 (unfinished)", "3.57 (unfinished)"], "moved_with_spin": false, "rise_in_the_cell's_pressure_from_start_to_top_GPa": 1.54}}, {"cell": 3, "took_the_site_of_a_host_atom": "Nb", "doubts": ["Some of these results are doubtful; see the notes after them."], "solution_energy_eV": {"r²SCAN": -0.16, "PBEsol": -0.13, "RPBE": 0.2}, "barrier_eV": {"r²SCAN": 1.52, "PBEsol": 1.3, "RPBE": 1.3}, "top_over_the_element_eV": {"r²SCAN": 1.36, "PBEsol": 1.17, "RPBE": 1.5}, "end_over_start_eV": {"r²SCAN": 1.01, "PBEsol": 0.91, "RPBE": 0.75}, "log10_of_the_hop's_rate_per_s": {"100 °C": {"r²SCAN": -7.7, "PBEsol": -4.7, "RPBE": -4.6, "spread": 3.1}, "400 °C": {"r²SCAN": 1.7, "PBEsol": 3.4, "RPBE": 3.4, "spread": 1.7}}, "host_settled_by_eV": {"r²SCAN": 1.09}, "in_r²SCAN": {"start's_distance_from_the_void_Å": 2.1, "at_the_start": {"neighbours": {"N": {"count": 2, "shortest_Å": 2.23, "mean_Å": 2.35}, "Nb": {"count": 6, "shortest_Å": 2.54, "mean_Å": 2.76}}, "charge_e": -0.86, "volume_Å³": 20.9, "moment_μB": 0.0, "atoms_near": "N -0.91 1.28 -1.58; N 2.21 -0.41 -1.03; Nb 1.97 -1.17 1.09; Nb -1.66 -1.19 1.74; N -2.40 -1.22 -0.22; Nb 0.00 2.71 -0.39; Nb -0.67 -2.62 -0.66; Nb 0.52 1.57 2.29; Nb -2.03 -0.47 -2.17; N -0.76 0.11 3.01; N 1.27 -2.94 0.39; N 1.77 2.59 0.83; N -1.05 2.79 1.61; N 1.62 2.31 -2.11; N -0.45 -0.91 -3.38; N 2.09 0.07 2.90; Nb 0.19 1.28 -3.34; Nb 2.07 -2.20 -1.95"}, "host_atoms_displaced_over_1_Å_at_the_start": {"N": 3, "Nb": 2}, "rise_in_the_cell's_pressure_on_insertion_GPa": 0.86, "estimated_change_at_a_relaxed_volume_eV": {"solution_energy": -0.06, "barrier": -0.12}, "at_the_top": {"neighbours": {"N": {"count": 3, "shortest_Å": 2.02, "mean_Å": 2.13}, "Nb": {"count": 7, "shortest_Å": 2.59, "mean_Å": 2.83}}, "charge_e": -0.43, "volume_Å³": 18.7, "moment_μB": 0.0, "atoms_near": "N 1.77 -0.06 0.97; N -1.19 0.31 -1.66; N -1.42 1.72 0.61; Nb 1.72 -1.94 0.00; Nb -2.65 0.09 -0.20; Nb 2.33 1.11 -0.84; Nb -1.03 -2.20 1.22; Nb -0.67 2.33 -1.41; Nb 0.53 -0.56 -2.75; N 1.20 2.83 -0.53; N -2.71 -0.69 1.72; N 0.13 -3.38 -0.14; N -2.63 -2.08 -0.53; Nb 1.55 -0.82 2.95; N 0.79 -2.57 2.26"}, "moving_most_across_the_top": "Nb, 2.9 Å from the guest", "at_the_end": {"neighbours": {"Nb": {"count": 8, "shortest_Å": 2.53, "mean_Å": 2.74}}, "charge_e": -1.36, "volume_Å³": 20.7, "moment_μB": 0.0}, "jump_Å": 2.77, "neighbours_left_behind": 6, "other_atoms_that_moved_over_1_Å": ["N 2.3"], "band": [[0.0, 0.0], [0.6, 0.21], [0.7, 0.41], [0.9, 0.77], [1.1, 0.49], [1.6, 0.99], [2.0, 1.59], [2.3, 1.56], [2.8, 1.32], [2.8, 1.29], [2.8, 1.15]], "other_bands'_tops_eV": ["1.59", "2.96", "2.96 (unfinished)", "3.67 (unfinished)"], "moved_with_spin": false, "rise_in_the_cell's_pressure_from_start_to_top_GPa": 1.14}, "notes_on_the_results": {"doubts": ["The host settled by 1.1 eV around this guest, so its cell is no longer quite the one that other guests met."]}}], "run_times": ["a search for paths on the learned potential PET-MAD-S 1.6 (113 atoms): 3,855 s on 16 vCPUs (Intel Xeon).", "r²SCAN relaxations and elastic bands in our DFT code, for a guest in a void, 17 runs (113 atoms): 15 to 99 s each on one H100.", "searches for saddles and their ends with a learned potential, and not DFT, 7 runs (113 atoms): 46 to 101 s each on one shared H100.", "searches for lower electronic states, and single points in r²SCAN, PBEsol and RPBE, in our DFT code, 8 runs (112 to 113 atoms): 33 to 104 s each on one H100.", "a search for paths on the learned potential PET-MAD-S 1.6, 3 runs (113 atoms): 967 to 1,319 s each on 4 vCPUs (AMD EPYC, Intel Xeon).", "r²SCAN relaxation of an element's crystal in our DFT code (1 atoms): 10 s on 8 vCPUs (AMD EPYC).", "PBEsol relaxation of an element's crystal in our DFT code (1 atoms): 7 s on 8 vCPUs (AMD EPYC).", "RPBE relaxation of an element's crystal in our DFT code (1 atoms): 7 s on 8 vCPUs (AMD EPYC).", "searches for lower electronic states, and single points in r²SCAN, PBEsol and RPBE, in our DFT code, 3 runs (112 atoms): 953 to 1,209 s each on 16 vCPUs (AMD EPYC)."]}